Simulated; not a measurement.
{"formula": "MgFe22B6", "space_group": "Fm-3m", "property": "magnetic ground state among collinear orders", "method": {"name": "r²SCAN", "program": "dft", "known_error": "On metals of V to Ni other than oxides and halides in our tests, it told rightly whether a magnet has a net moment or is an antiferromagnet in 82 of 96, made strong magnets' net moments 14% too large on average, and gave moments to 13 of 22 that have no magnetic order. Its competing phases and elements may have used any of our builds. Put on one zero, their energies agreed within 0.13 meV per atom in nine of ten, but about one magnetic run in fifty ended in another state."}, "notes": ["The moments are spins alone, and a site's is that within a sphere whose radius is about 0.4 of its atom's shortest bond.", "A label such as Fe1 counts that element's sites, in the structure's order.", "Moments that are too large can reverse the polarisation's sign, as they do in iron.", "r²SCAN puts the magnetic metals Cr, Fe and Co too low in energy beside many of their compounds, so one that has been made can seem unstable, most of all where that element is among its competing phases.", "In our tests r²SCAN made most magnetic metals' net moments too large, a few by over half. A weak moment can be several times too large, and even a large one may not be real."], "caution": "Some of these results are doubtful; see the notes after them.", "values": {"magnetic_order": "ferromagnetic", "kind_of_order_is_decided_in_this_method": true, "net_moment_μB_per_formula_unit": 55.09, "magnetisation_T": 2.09, "site_moments_μB": {"Mg": -0.11, "Fe1": 3.14, "Fe2": 2.46, "Fe3": 2.63, "B": -0.22}, "spin_polarisation_at_fermi_level_percent": -49, "list_of_orders": [{"order": "parallel spins", "energy_meV_per_magnetic_atom": 0}, {"order": "spins opposed in none of the Fe3–Fe3 pairs at 2.34 Å, all of the Fe1–Fe2 pairs at 2.49 Å, none of the Fe3–Fe3 pairs at 2.62 Å and none of the Fe2–Fe3 pairs at 2.65 Å", "energy_meV_per_magnetic_atom": 91}, {"order": "spins opposed in none of the Fe3–Fe3 pairs at 2.34 Å, none of the Fe1–Fe2 pairs at 2.49 Å, 2/3 of the Fe3–Fe3 pairs at 2.62 Å and 1/3 of the Fe2–Fe3 pairs at 2.65 Å", "energy_meV_per_magnetic_atom": 173}, {"order": "spins opposed in all of the Fe3–Fe3 pairs at 2.34 Å, all of the Fe1–Fe2 pairs at 2.49 Å, 1/3 of the Fe3–Fe3 pairs at 2.62 Å and half of the Fe2–Fe3 pairs at 2.65 Å", "energy_meV_per_magnetic_atom": 317}]}, "structure": {"cell": {"a": 10.716}, "sites": [["Mg", "4a", 0, 0, 0], ["Fe", "8c", 0.25, 0.25, 0.25], ["Fe", "32f", 0.3841, 0.3841, 0.3841], ["Fe", "48h", 0, 0.1729, 0.1729], ["B", "24e", 0.2725, 0, 0]], "relaxed_in": "r²SCAN", "starting_structure": "a calculated one from the Alexandria database"}, "ground_state": {"method": "r²SCAN", "program": "dft", "energy_above_hull_meV_per_atom": 50}, "notes_on_the_results": {"notes": ["By their coarse meshes of k-points, the list's energies can be several meV off.", "The polarisation is averaged over about 0.1 eV, and is negative since it favours the minority spin.", "This is the lowest state found from 12 collinear starts. The list's distances and energies, per Fe, are from rougher runs with fewer k-points, on the structure relaxed from parallel spins. With the two compared states relaxed and with the full k-points, the best other state lies 89 meV per Fe higher. The list leaves out further states, from +249 up."]}}